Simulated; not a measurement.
{"step": "SiCl3I* → SiCl2I* + Cl*", "face": "hexagonal MoSi₂(10-11)", "about": "Part of a network of reactions for the thermal atomic layer deposition of MoSi2 on itself. The slab was cut from the crystal at rev-vdW-DF2's lattice (a = 4.612, c = 6.600 Å), and is 6.8 Å thick, with its lowest 45% of atoms held and Si outermost. In rev-vdW-DF2 it had the lowest surface energy, by only 0.7%, of 24 endings of 6 low-index faces that aren't polar, each in its smallest cell, at chemical potentials midway between those of the film's equilibria with its two neighbouring solids. In rev-vdW-DF2's tests of this slab with Cl, CO and an adatom, a finer k-mesh than the energies' moved an energy of adsorption by up to 0.02 eV (1.5%), a wider cell (where the site was the same) by 0.02 eV (1.3%), and more held layers by 0.03 eV (2.0%), where the percentages are of those energies' mean size. The solid MoSi2 of a cycle's reactions is the usual form, against which this one's static energy is +0.028 eV an atom in rev-vdW-DF2. The film is taken to be this form of the crystal, though it may grow in another, or be amorphous.", "method": "Plane-wave PAW DFT in our DFT code. rev-vdW-DF2 made the structures and vibrations, from starts that learned potentials proposed, and r²SCAN+rVV10, optB88-vdW and RPBE are single points on those structures. optB88-vdW is close kin to rev-vdW-DF2, so their agreement shows little, and RPBE has no dispersion, so it binds large fragments too weakly. A star marks what is adsorbed. Each fragment is alone in its cell on a clean face, where a film that grows is crowded and rough. Energies are electronic, with no zero-point energy unless they say so. The slab is Mo18Si42, with its lowest 27 atoms held, in a cell of 1.07 nm² by 25 Å, with a dipole correction. Its k-mesh is 2×2 shifted for structures and 3×3 for energies, which are extrapolated from a Gaussian smearing of 0.2 eV. Each energy had a search for lower electronic states. rev-vdW-DF2's also tested for a magnet, and the other methods have spin only where it found one. Wavenumbers are with the slab held still, so by the reduced mass the stretch of a bond to one of its atoms is too low, by up to about half where that atom is much the lighter. Reactants and products are each at their lowest found, and apart, from runs that aren't among those timed here. For a metal complex that any cycle doses, a whole silane, H2, O2, O3 and N2O, that is only among the forms in which it lands from the gas. Free molecules and solids were relaxed in rev-vdW-DF2 too, in cells and meshes of their own, and each method has one cutoff for them and the slab. Atoms count as bonded within 1.22 times the sum of their covalent radii plus 0.1 Å, and hollows of different stacking aren't told apart.", "search": "The learned potential PET-MAD began 18 scans and 40 guesses with the bonds half made, and refined the lowest, which it also tried at 24 other places. Another learned potential climbed from 32 copies of the lowest tops. DFT tried 2 of the lowest paths, and a lower one may exist. Moves between sites and conformers are taken to be faster than the step. One calculator jumped between all these structures, which is the likely cause of any warning on its trajectory's energy.", "known_errors": ["Against 15 barriers of small molecules on Ru, Rh, Ir and NiAl, derived from measurements (three are those of functionals that match molecular beams, one of them RPBE), the mean absolute error was 0.41 eV (46% of the mean size) in rev-vdW-DF2, 0.50 (55%) in r²SCAN+rVV10, 0.35 (39%) in optB88-vdW and 0.16 (18%) in RPBE. On average rev-vdW-DF2 put the 7 from the gas 0.56 eV (77%) too low, the 5 splittings on the surface 0.29 eV (31%) too low and the 3 recombinations 0.28 eV (22%) too high. In rev-vdW-DF2, 29 differences between them of over 0.2 eV (0.87 on average) were 58% off, and 86% had the right sign. So rev-vdW-DF2 missed our pass mark (0.2 eV and 25%, with differences under 50% off and 85% right in sign). RPBE met it. Trends between faces are barely tested. No measured case had a halogen, a precursor or a large ligand, or was on Mo or a silicide.", "A random 162 steps were searched again on PET-MAD alone, about three times as hard and from another seed. In rev-vdW-DF2 its top was over 0.1 eV lower (about 14% of a typical barrier) in 24, and that much higher in 11. Only 10 of the lower ones were converged saddles that lead to the products, and those were at most 0.5 eV lower.", "As a test of the program alone, VASP made r²SCAN+rVV10 single points on the same structures for 1099 steps of smaller fragments without spin. Its barriers differed from our DFT code's by a mean 0.004 eV (0.6% of their mean size), and by at most 0.03."], "outcome": "The top is a saddle that was converged on DFT's forces, with a negative curvature along its mode. DFT relaxations from its two sides gave the structures before and after it. Those could stop at 0.05 eV/Å, so either may be a shelf and no true minimum.", "top_above_the_reactants_eV": {"rev-vdW-DF2": 0.83, "r²SCAN+rVV10": 0.98, "optB88-vdW": 0.84, "RPBE": 1.26, "range": "0.43 eV, 44% of their mean size (0.15 eV without RPBE)"}, "top_above_the_free_molecule_eV": {"rev-vdW-DF2": 0.29, "r²SCAN+rVV10": 0.43, "optB88-vdW": 0.18, "RPBE": 1.51, "range": "1.33 eV, 221% of their mean size (0.25 eV without RPBE)", "signs": "agree"}, "reaction_energy_eV": {"rev-vdW-DF2": -1.12, "r²SCAN+rVV10": -1.27, "optB88-vdW": -1.04, "RPBE": -0.39, "range": "0.88 eV, 92% of their mean size (0.23 eV without RPBE)", "signs": "agree"}, "rates": {"about": "By transition-state theory, at kT/h over the highest in free energy of the top and the two sides, with no tunnelling, diffusion or count of equivalent paths. Where two fragments meet, a constant is per site, and is to be multiplied by both coverages. The adsorbate's atoms vibrate harmonically on a rigid slab, with imaginary modes and those under 50 cm⁻¹ raised to that, which understates the entropy of what is loosely bound.", "°C": [200, 300, 400], "forward": {"rev-vdW-DF2_zero_point_change_to_the_top_eV": -0.03, "rev-vdW-DF2_prefactor_over_the_top_at_300_°C_per_s": "3.3e+12", "log10_rate_constant_per_s": {"rev-vdW-DF2": [4.0, 5.5, 6.6], "r²SCAN+rVV10": [2.4, 4.2, 5.5], "optB88-vdW": [3.9, 5.4, 6.5], "RPBE": [-0.6, 1.8, 3.4], "range": [4.6, 3.7, 3.2], "range_without_RPBE": [1.6, 1.3, 1.1]}}, "backward": {"rev-vdW-DF2_zero_point_change_to_the_top_eV": -0.02, "rev-vdW-DF2_prefactor_over_the_top_at_300_°C_per_s": "1.1e+13", "log10_rate_constant_per_s": {"rev-vdW-DF2": [-7.6, -4.0, -1.4], "r²SCAN+rVV10": [-10.7, -6.5, -3.6], "optB88-vdW": [-6.8, -3.3, -0.9], "RPBE": [-4.3, -1.3, 0.9], "range": [6.4, 5.2, 4.5], "range_without_RPBE": [3.9, 3.2, 2.7]}}, "from_the_gas": {"about": "Of an ideal gas that is trapped at every collision, and then either leaves or takes this step, on 15 sites a nm².", "collisions_per_site_and_s_at_10_Pa": [5000.0, 4500.0, 4200.0], "log10_chance_per_collision": {"rev-vdW-DF2": [-7.6, -6.9, -6.4], "r²SCAN+rVV10": [-9.1, -8.1, -7.4], "optB88-vdW": [-6.5, -5.9, -5.5], "RPBE": [-20.7, -17.7, -15.5], "range": [14.2, 11.8, 10.0], "range_without_RPBE": [2.6, 2.2, 1.9]}}}, "in_rev-vdW-DF2": {"apart": {"SiCl3I*": "no bond to the slab", "Cl*": "Cl to 1 Mo and 1 Si", "SiCl2I*": "Si to 1 Si; I to 1 Mo and 1 Si"}, "along_the_path": {"before": {"eV_against_the_top_on_the_structures_mesh": -0.29, "parting_Si2–Cl4_Å": 2.09, "bonded": "Cl to 1 Mo"}, "top": {"eV_against_the_top_on_the_structures_mesh": 0.0, "parting_Si2–Cl4_Å": 2.35, "bonded": "Cl to 1 Mo and 1 Si"}, "after": {"eV_against_the_top_on_the_structures_mesh": -1.63, "parting_Si2–Cl4_Å": 3.6, "bonded": "Si to 1 Si; Cl to 1 Mo and 1 Si"}}, "at_the_top": {"bonds_to_the_slab_Å": {"Cl4–Mo(s)": [2.62], "Cl4–Si(s)": [2.64]}, "own_bonds_Å": {"Cl1–Si2": 2.07, "Si2–Cl3": 2.07, "Si2–Cl4": 2.35, "Si2–I5": 2.51}, "bader_charge_e": -0.41, "bader_charges_e": {"Cl1": -0.71, "Si2": 1.97, "Cl3": -0.72, "Cl4": -0.62, "I5": -0.34}, "work_function_eV": {"clean": 5.07, "with_it": 5.22}, "d_band_centre_of_the_bonded_atoms_when_clean_eV": -0.1, "largest_move_of_a_slab_atom_Å": 0.91, "wavenumbers_cm-1": "82i 13 23 32 47 65 94 107 129 149 190 210 325 467 525", "structure_Å": "Cl1 0.00 0.00 4.33; Si2 1.06 -0.67 2.68; Cl3 1.37 -2.70 2.95; Cl4 -0.79 -0.66 1.23; I5 3.26 0.53 2.85; Mo(s) -0.20 0.19 -1.19; Si(s) -3.13 -1.42 0.27"}}, "notes": ["SiCl3I* is taken as it lands from the gas, with no full bond from its Si to the slab. A form with one may be much lower, and may be the one in which it lands on another face.", "In RPBE the reactant lies above the free molecule at this structure, so that method's rates here mean little."], "doubts": ["Some of these results are doubtful; see the notes after them."], "notes_on_the_results": {"doubts": ["SiCl2I* moves an atom of the slab by 1.09 Å, so it doesn't simply lie on the face as that was cut.", "The top moves an atom of the slab by 0.91 Å, so it doesn't simply lie on the face as that was cut."]}, "run_times": ["a search for a fragment's poses with the learned potential PET-MAD (65 atoms): 383 s on 16 vCPUs (AMD EPYC).", "a search for a step's saddles with the learned potential PET-MAD (65 atoms): 1,505 s on 16 vCPUs (AMD EPYC).", "rev-vdW-DF2 search for a saddle and its ends in our DFT code, with the learned potential PET-MAD choosing the steps, 2 runs (65 atoms): 273 to 547 s each on 16 vCPUs (AMD EPYC, Intel Xeon).", "rev-vdW-DF2 relaxation of a slab in our DFT code (60 atoms): 35 s on 16 vCPUs (Intel Xeon).", "rev-vdW-DF2 single point on a slab in our DFT code, with a search for lower electronic states, 3 runs (60 to 65 atoms): 21 to 159 s each on 16 vCPUs (AMD EPYC, Intel Xeon).", "r²SCAN+rVV10 single point on a slab in our DFT code, with a search for lower electronic states, 2 runs (60 to 65 atoms): 94 to 143 s each on 16 vCPUs (Intel Xeon).", "optB88-vdW single point on a slab in our DFT code, with a search for lower electronic states, 2 runs (60 to 65 atoms): 38 to 60 s each on 16 vCPUs (Intel Xeon).", "RPBE single point on a slab in our DFT code, with a search for lower electronic states, 2 runs (60 to 65 atoms): 33 to 65 s each on 16 vCPUs (Intel Xeon).", "searches for saddles and their ends with a learned potential, and not DFT (65 atoms): 21 s on one shared H100.", "rev-vdW-DF2 force constants of an adsorbate by finite differences in our DFT code (65 atoms): 489 s on 16 vCPUs (AMD EPYC)."]}